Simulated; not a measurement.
{"formula": "La2Rh3PtGa4", "space_group": "P-4m2", "property": "plasma frequency and Fermi velocity", "method": {"name": "r²SCAN", "program": "The DFT code and BoltzTraP2 26.3.1", "known_error": "In our tests on 28 metals, its plasma frequencies missed the measured ones by 13% in the median and were mostly too high, most of all in the magnets Fe and FeSn, at 1.7 and 2.6 times the measured."}, "notes": ["BoltzTraP2 interpolated the bands from 126 irreducible k-points. The sums over the Fermi surface are at 300 K, without spin–orbit coupling. The plasma frequency is Drude's, unscreened. All electrons are taken to have one mean free path λ, which isn't calculated. Correlations that make electrons heavier are left out."], "values": {"plasma_frequency_eV": 4.03, "rms_fermi_velocity_1e5_m_per_s": 4.89, "resistivity_times_mean_free_path_1e-16_ohm_m2": 15.4, "lowest_plasma_frequency_eV": 3.08, "highest_plasma_frequency_eV": 4.43, "resistivity_times_mean_free_path_along_best_axis_1e-16_ohm_m2": 12.5, "resistivity_times_mean_free_path_along_worst_axis_1e-16_ohm_m2": 28.5}, "structure": {"cell": {"a": 4.279, "c": 10.334}, "sites": [["La", "2g", 0, 0.5, 0.2487], ["Rh", "1a", 0, 0, 0], ["Rh", "2g", 0, 0.5, 0.6287], ["Pt", "1b", 0.5, 0.5, 0], ["Ga", "1c", 0.5, 0.5, 0.5], ["Ga", "1d", 0, 0, 0.5], ["Ga", "2g", 0, 0.5, 0.8718]], "relaxed_in": "r²SCAN", "starting_structure": "a calculated one from the Alexandria database"}, "ground_state": {"method": "r²SCAN", "program": "dft", "energy_above_hull_meV_per_atom": 43, "magnetic_order": "none"}, "notes_on_the_results": {"notes": ["The plasma frequency is 4.43 eV in the ab plane and 3.08 along c, with a root mean square of 4.03. On their own k-mesh, these sums have 0.49 states per eV and atom at the Fermi level.", "The resistivity times λ is 12.5 × 10⁻¹⁶ Ω m² in the ab plane and 28.5 along c, with a harmonic mean of 15.4."]}, "run_times": {"this_property": ["r²SCAN single point with band energies (10 atoms, 256 k-points, bands at 50 k-points): 26 s on 4 vCPUs (AMD EPYC).", "r²SCAN single point with band energies, 2 runs (10 atoms, 256 k-points): 15 s (bands at 126 k-points) and 31 s (bands at 320 k-points) on 16 vCPUs (AMD EPYC).", "BoltzTraP2, band interpolation and Boltzmann transport, 2 runs (10 atoms, 10 bands): 4 s (50 irreducible k-points) and 5 s (126 irreducible k-points) on 4 vCPUs (Intel Xeon).", "Together these used 15 vCPU-minutes."]}}